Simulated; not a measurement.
{"material": "amorphous C₄₅N₂₆Si₂₁H₈ at 2.887 g/cm³", "family": "covalent amorphous films", "design": {"base": "C", "second": "H", "second_percent": 8, "third": "Si", "third_percent": 21, "fourth": "N", "fourth_percent": 26, "packing": 94}, "nominal_atomic_percent": {"C": 45.0, "H": 8.0, "N": 26.0, "Si": 21.0}, "method": "Learned potentials (NEPs) cooled 6 melts of about 106 atoms (starting temperature 4000 K) at 8.8 to 35 K/ps, at the design's density. Of several coolings of each, the amorphous one of lowest energy was annealed by the learned potential PET-MAD. The amorphous ones were 5 from NEP89. r²SCAN+rVV10 then relaxed each glass's atoms at 0 K. Springs hindered gas molecules from forming while it was hot, and where there is Si they also hinder any O from bonding to C or H. The density is an input. So fast a quench leaves far more dangling bonds than a real film has, and the composition may really crystallise or unmix. VASP then calculated the cells in r²SCAN+rVV10 at one k-point, without spin. A cell counts as relaxed if no force is over 0.15 eV/Å. A learned potential proposes how the ions follow a strain or a field, and directions in which it slides are pinned. That can leave one cell's modulus a fifth too high. The moduli are Voigt's averages, an upper bound. Neighbours are counted within 0.4 Å of the sum of their covalent radii but not across four-membered rings, and their means are over the atoms other than hydrogen. The mean bond length averages each kind of bond's median, and leaves out bonds to hydrogen. The formation energy is from the elements' crystals and molecules, whose runs had their own cutoff and k-meshes, with no correction. The electrons' responses are plain r²SCAN's. The spectrum is of independent electrons on a finer mesh, with the empty bands raised by HSE06's shift. The index is at 633 nm, from ε∞ in a finite field, with that spectrum's dispersion. A defect's absorption can pull a cell's index below √ε∞.", "check_against_measurements": {"summary": "Against measurements on deposited films, at their measured densities, this method's mean error, and its root-mean-square error in a change, were: Young's modulus 15% high and 31% (9 cases, and 4 with no value); index 31% high and 76% (10 cases, and 7 with no value); dielectric constant κ 4% low and 23% (13 cases, and 1 with no value). Over amorphous materials of all sorts, they were 1% high and 2% for 50 bond lengths, and 1% high and 13% for 53 coordination numbers. The index did no better than predicting no change. No formation energy or thermal conductivity was compared.", "properties": {"Young's modulus": {"bar": "missed, with an error in a change of 31%, against a bar of 22% and 143% for predicting no change", "least_change_taken_as_resolved": "37%"}, "dielectric constant κ": {"bar": "missed, with an error in a change of 23%, against a bar of 15% and 40% for predicting no change", "least_change_taken_as_resolved": "27%"}, "mean bond length": {"bar": "missed, with an error in a change of 2.7% among films, against a bar of 2% and 22% for predicting no change", "least_change_taken_as_resolved": "4%"}, "mean coordination number": {"bar": "missed, with an error in a change of 13% (15% among films), against a bar of 10% and 69% for predicting no change", "least_change_taken_as_resolved": "17%"}}, "failed": {"refractive index": "an error in a change of 76%, against a bar of 3.5% and 18% for predicting no change"}}, "caution": "Some of these results are doubtful; see the notes after them.", "density_g_per_cm3": {"mean": 2.887, "standard_error": 0.0, "cells": 5}, "youngs_modulus_gpa": {"mean": 291.994, "standard_error": 5.22, "cells": 5}, "mean_coordination": {"mean": 3.392, "standard_error": 0.016, "cells": 5}, "mean_bond_length_angstrom": {"mean": 1.626, "standard_error": 0.003, "cells": 5}, "formation_energy_ev_per_atom": {"mean": -0.166, "standard_error": 0.018, "cells": 5}, "pressure_gpa": {"mean": 7.521, "standard_error": 0.409, "cells": 5}, "reuss_lower_bound_on_youngs_modulus_gpa": 266.712, "neighbours": {"C": {"C": {"number": 2.672, "median_distance_angstrom": 1.453}, "H": {"number": 0.13, "median_distance_angstrom": 1.089}, "N": {"number": 0.155, "median_distance_angstrom": 1.45}, "Si": {"number": 0.34, "median_distance_angstrom": 1.893}}, "H": {"C": {"number": 0.738, "median_distance_angstrom": 1.089}, "N": {"number": 0.262, "median_distance_angstrom": 1.017}}, "N": {"C": {"number": 0.268, "median_distance_angstrom": 1.45}, "H": {"number": 0.08, "median_distance_angstrom": 1.017}, "Si": {"number": 2.659, "median_distance_angstrom": 1.73}}, "Si": {"C": {"number": 0.73, "median_distance_angstrom": 1.893}, "N": {"number": 3.306, "median_distance_angstrom": 1.73}, "Si": {"number": 0.036, "median_distance_angstrom": 2.557}}}, "notes_on_the_results": {"known_limit": "A later test found that the cells of amorphous C₄₅N₂₆Si₂₁H₈ at 2.887 g/cm³ (a packing of 94) have partly unmixed. On average, C is 71% of the atoms in a cell's richer half and 15% in the other, where a random mix would give about 53% and 37%. The means over the cells may therefore depend on their size, and needn't be a uniform film's. ", "remarks": ["1 of the 6 melts ended with crystallites or stacked layers, and is left out.", "Cell 2 gave no response to a field. Its gap in r²SCAN is under 0.25 eV, which is too narrow for a finite field.", "Cell 3 gave no response to a field. Its ε∞ was very uneven or far too large, as a level in the gap can make it, and is left out.", "Cell 4 gave no response to a field. Its gap in r²SCAN is under 0.25 eV, which is too narrow for a finite field.", "HSE06's highest filled and lowest empty levels at Γ, which may be a defect's, lie 0.61, 0.86, 0.33 eV apart in the cells. It puts the six levels on each side of the gap 0.66 eV further apart, on average, than r²SCAN does."]}, "run_times": ["melt and quenches on learned NEPs in LAMMPS, and an anneal on PET-MAD-S 1.6, 6 runs (105 to 107 atoms): 4,920 to 5,346 s each on 4 vCPUs (AMD EPYC).", "r²SCAN+rVV10 relaxation in VASP, 5 runs (105 to 107 atoms): 411 to 790 s each on 16 vCPUs (AMD EPYC).", "r²SCAN response to a field in VASP, with no result, 2 runs: 41 to 53 s each on 16 vCPUs (AMD EPYC).", "r²SCAN+rVV10 elastic constants in VASP, 5 runs (105 to 107 atoms): 424 to 834 s each on 16 vCPUs (AMD EPYC, Intel Xeon).", "HSE06 levels in VASP, 3 runs (106 to 107 atoms): 57 to 464 s each on 16 vCPUs (AMD EPYC, Intel Xeon).", "r²SCAN optical spectrum in VASP, 3 runs (106 to 107 atoms): 314 to 411 s each on 16 vCPUs (AMD EPYC).", "r²SCAN response to a field in VASP (107 atoms): 775 s on 16 vCPUs (Intel Xeon).", "r²SCAN+rVV10 force constants in VASP (107 atoms): 541 s on 16 vCPUs (AMD EPYC)."]}